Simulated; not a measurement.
{"formula": "Sc2TiTe4", "space_group": "C2/m", "property": "band gap", "method": {"name": "HSE06, without phonons or spin–orbit coupling, but for the values that name the coupling", "program": "dft", "known_error": "In our tests on 44 magnetic insulators of 3d metals, HSE06 missed the measured gap, mostly an edge of absorption, by 0.7 eV on average, and was usually too wide."}, "notes": ["Whether the gap is direct is judged in the zone of the magnetic cell, which is twice as large as the crystal's primitive cell and folds its bands.", "HSE06 can hold up moments and open a false gap in a compound that is really a metal, as many with one d electron or a mixed valence are.", "That is with the moments along c, and is only an estimate, since a magnet's band edges may be other states in the two methods.", "The remaining notes are on the crystal's structure and ground state.", "r²SCAN+rVV10 can choose the wrong magnetic order, or give one to a crystal that really has none."], "caution": "The crystal's structure or ground state is in some doubt; see the notes after the results.", "values": {"band_gap_eV": 0.87, "gap_type": "indirect", "least_direct_gap_eV": 1.06, "band_gap_with_spin_orbit_eV": 0.87}, "structure": {"cell": {"a": 14.997, "b": 4.091, "c": 7.177, "beta": 118.82}, "sites": [["Sc", "4i", 0.2525, 0, 0.2341], ["Ti", "2a", 0, 0, 0], ["Te", "4i", 0.1157, 0, 0.7817], ["Te", "4i", 0.3745, 0, 0.7077]], "relaxed_in": "r²SCAN+rVV10", "starting_structure": "a calculated one from the Alexandria database"}, "ground_state": {"method": "r²SCAN+rVV10", "program": "dft", "energy_above_hull_meV_per_atom": 0, "band_gap_eV": 0.14, "band_gap_with_spin_orbit_eV": 0.13, "magnetic_order": "antiferromagnetic"}, "notes_on_the_results": {"notes": ["Spin–orbit coupling doesn't change the gap in r²SCAN+rVV10 on this structure, and so is taken not to change HSE06's.", "The coupling changes the ground state's gap by at most a third, and on average narrows its direct gaps by under a third of the least one, so the bands are taken not to be inverted by it.", "The remaining notes are on the crystal's structure and ground state.", "Calculated moments can open a gap as narrow as this crystal's in one that is really a metal, as r²SCAN's do in TaSe₂, though a real gap may also be wider."]}, "run_times": {"this_property": ["HSE06 single point with band energies, 2 runs (14 atoms, 3×3×3 k-mesh, bands at 11 k-points, spin-polarised): 91 to 95 s each on 16 vCPUs (AMD EPYC).", "PBEsol+U single point, 2 runs (14 atoms, 8 k-points, spin-polarised): 12 to 16 s each on 4 vCPUs (AMD EPYC).", "PBEsol+U search for the lowest filling of the orbitals (14 atoms, 8 k-points, spin-polarised, light settings): 65 s on 4 vCPUs (AMD EPYC).", "Together these used 56 vCPU-minutes."]}}